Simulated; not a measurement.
{"formula": "PbGaTeO6", "space_group": "P-31c", "property": "orbital make-up of the electronic states", "method": {"name": "r²SCAN, with Löwdin's projections of the states", "program": "our DFT code", "known_error": "In our tests on 61 crystals, our DFT code and VASP agreed within 0.05 eV on a centre and 1 point on a share nine times in ten, but another choice of orbitals often changes a share by 10 to 60% of itself, and typically moves a centre by 0.1 eV, or by 0.3 for an early metal's d and 0.7 for a metal's p."}, "notes": ["Our DFT code projects the states on free atoms' orbitals, made orthogonal by Löwdin's method, and our own script averages over energy, so counts and shares are approximate.", "A shell's centre is the mean energy of the middle 80% of its filled states, over all its element's atoms, and its marks are the means around their 10% and 90% points. Its count includes its share of the bonds, so a formally empty shell has one too.", "What a shell has below the lowest energy that is counted, as in the 2s bands of N, O and F, is left out, so its count can be short.", "Densities of states are of both spins, and are converged to about 5%, except beside narrow peaks and in dips. Those at the Fermi level are averaged over about 0.1 eV, so beside a steep edge they take in its tail.", "The rest of the states lies in shells that aren't named, such as most elements' outer s, or in no orbital, as between the atoms.", "These states are calculated without spin–orbit coupling, which would split Pb 6p and Te 5p."], "caution": "The crystal's structure or ground state is in some doubt; see the notes after the results.", "structure": {"cell": {"a": 5.179, "c": 9.881}, "sites": [["Pb", "2b", 0, 0, 0], ["Ga", "2c", "1/3", "2/3", 0.25], ["Te", "2d", "2/3", "1/3", 0.25], ["O", "12i", 0.0068, 0.3731, 0.6423]], "relaxed_in": "r²SCAN", "starting_structure": "a calculated one from the Alexandria database"}, "values": {"filled_shells": {"Pb 6s": {"electrons_per_atom": 1.5, "centre_eV": -6.17, "lower_mark_eV": -8.7, "upper_mark_eV": -0.3}, "Pb 6p": {"electrons_per_atom": 0.9, "centre_eV": -4.47, "lower_mark_eV": -7.0, "upper_mark_eV": -2.7}, "Ga 4s": {"electrons_per_atom": 0.5, "centre_eV": -6.86, "lower_mark_eV": -9.4, "upper_mark_eV": -5.4}, "Ga 4p": {"electrons_per_atom": 0.7, "centre_eV": -4.8, "lower_mark_eV": -6.8, "upper_mark_eV": -3.0}, "Te 5s": {"electrons_per_atom": 0.7, "centre_eV": -10.46, "lower_mark_eV": -11.2, "upper_mark_eV": -8.8}, "Te 5p": {"electrons_per_atom": 1.3, "centre_eV": -6.18, "lower_mark_eV": -7.1, "upper_mark_eV": -4.5}, "O 2p": {"electrons_per_atom": 4.9, "centre_eV": -3.54, "lower_mark_eV": -6.9, "upper_mark_eV": -1.7}}, "states_at_the_fermi_level_per_eV_per_atom": 0.24, "mean_states_per_eV_per_atom_in_ranges_from_the_fermi_level": {"−1.5 to 0 eV": 0.073, "−0.3 to 0 eV": 0.21, "0 to 0.3 eV": 0.25, "0 to 1.5 eV": 0.074}, "shares_at_the_fermi_level_percent": {"O 2p": 58, "Pb 6s": 32, "Te 5p": 1, "Ga 4p": 1, "Pb 6p": 1, "the rest": 6}, "states_at_the_fermi_level_per_eV_per_atom_of_its_element": {"Pb 6s": 0.69, "Pb 6p": 0.016, "Ga 4s": 0.006, "Ga 4p": 0.022, "Te 5s": 0.01, "Te 5p": 0.024, "O 2p": 0.21}}, "ground_state": {"method": "r²SCAN", "program": "our DFT code", "energy_above_hull_meV_per_atom": 33, "magnetic_order": "none"}, "notes_on_the_results": {"notes": ["Energies are from the Fermi level, and states are counted down to −12 eV, or −17 for Pb 6s, Ga 4s and Te 5s. A shell may have gaps between its marks, so its centre is a mean and needn't be a level. Weight in a distant band can pull a mark far out, and the centre too.", "Within 1.5 eV of the Fermi level the density of states, per eV and atom and averaged over about 0.1 eV, is highest (0.51) at the lower end of that range. Within 1.5 eV of the Fermi level it is lowest (0.000) at the upper end of that range.", "The remaining notes are on the crystal's structure and ground state.", "By the formula's charges, its Te has a partly filled s shell, so in the real crystal those ions may split into two valences and open a gap. In our tests BaBiO₃, SrBiO₃ and BiO₂ were metals with one Bi site, but had gaps in lower forms with two."]}, "run_times": {"this_property": ["Our DFT code, r²SCAN single point with density of states (18 atoms, 256 k-points, 1,575-point k-mesh for the density of states): 33 s on 16 vCPUs (Intel Xeon)."]}}